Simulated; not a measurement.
{"formula": "Cr2RhTe6", "space_group": "P-31m", "property": "altermagnetism and spin splitting", "method": {"name": "r²SCAN+rVV10", "program": "dft", "known_error": "Its classing of a given order agreed with a second analysis for all 137 antiferromagnets in our tests, so it is as sure as the calculated order and structure."}, "notes": ["The values leave out spin–orbit coupling.", "The remaining notes are on the crystal's structure and ground state.", "r²SCAN+rVV10 can give a metal moments that are too large, or that the real one lacks, and can choose the wrong order."], "values": {"is_altermagnet": false, "largest_spin_moment_within_a_sphere_μB": 3.02}, "structure": {"cell": {"a": 6.691, "c": 5.913}, "sites": [["Cr", "2c", "1/3", "2/3", 0], ["Rh", "1a", 0, 0, 0], ["Te", "6k", 0.3293, 0, 0.253]], "relaxed_in": "r²SCAN+rVV10", "starting_structure": "a calculated one from the Alexandria database"}, "ground_state": {"method": "r²SCAN+rVV10", "program": "dft", "energy_above_hull_meV_per_atom": 54, "magnetic_order": "antiferromagnetic"}, "notes_on_the_results": {"notes": ["In the calculated order, spins are parallel out to 3.86 Å, and opposed in all of the Cr–Cr pairs at 5.91 Å and in none at 6.69 Å. The real crystal's pattern can be another.", "It isn't an altermagnet, since a translation takes one spin's atoms to the other's, which makes the two spins' bands the same at every k-point. None of the orders that were searched is one."]}}